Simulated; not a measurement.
{"formula": "Ca3Ga3TaSi2O14", "space_group": "P321", "property": "refractive index and optical absorption", "method": {"name": "r²SCAN by independent particles, moved to HSE06's gap, without excitons, local fields, phonons or spin–orbit coupling", "program": "dft", "known_error": "In our tests on 54 crystals with direct gaps over 1.2 eV, it missed the refractive index measured below the gap by 3% on average, while Abbe numbers were about a quarter too high, and absorption near the edge was often only half the measured."}, "notes": ["The onsets share the error of HSE06's gap. In our tests on 35 oxides of early transition metals to which it gave over 4 eV, HSE06's gap was always wider than the measured one, mostly an edge of absorption, by 1.0 eV on average.", "The remaining notes are on the crystal's structure and ground state.", "In a wide-gap oxide of Ti, V, Nb, Ta, Mo or W, the gap in r²SCAN is typically 0 to 15% below the measured edge of absorption, by our tests."], "values": {"refractive_index_at_long_wavelengths": 1.78, "electronic_permittivity": 3.15, "refractive_index_at_589_nm": 1.8, "refractive_index_at_589_nm_by_polarisation": {"across c": 1.78, "along c": 1.83}, "birefringence_at_long_wavelengths": 0.043, "birefringence_at_589_nm": 0.047, "abbe_number": 50, "onset_of_direct_absorption_at_1_per_μm_eV": 5.99, "onset_above_band_gap_eV": 0.1, "onset_of_direct_absorption_at_10_per_μm_eV": 6.11, "direct_absorption_at_589_nm_per_μm": 0, "efficiency_of_an_ideal_solar_cell_0.5_μm_thick_by_direct_absorption_percent": 0.0}, "structure": {"cell": {"a": 8.105, "c": 4.978}, "sites": [["Ca", "3e", 0.4234, 0, 0], ["Ga", "3f", 0.7448, 0, 0.5], ["Ta", "1a", 0, 0, 0], ["Si", "2d", "1/3", "2/3", 0.5511], ["O", "2d", "1/3", "2/3", 0.2304], ["O", "6g", 0.0846, 0.2252, 0.2361], ["O", "6g", 0.1554, 0.679, 0.6903]], "relaxed_in": "r²SCAN", "starting_structure": "a measured one from the Crystallography Open Database"}, "ground_state": {"method": "r²SCAN", "program": "dft", "energy_above_hull_meV_per_atom": 4, "magnetic_order": "none"}, "notes_on_the_results": {"notes": ["Every transition is moved up by 1.13 eV, which makes the least direct gap 5.99 eV, as in HSE06. The band gap in HSE06 is 5.88 eV, and without phonons nothing is absorbed between the two.", "The transition across r²SCAN's least direct gap, at Γ, is allowed: its Kane energy 2|p|²/m is 1.7 eV, as a mean over polarisations (0.00 across c and 5.0 along c). That is summed over the 3 transitions within about 0.03 eV of the lowest.", "Some polarisation reaches 1 per μm at 5.99 eV, and at 6.22 eV all of them do, a spread of 0.24 eV. By axis, it is first reached at 6.22 eV across c and 5.99 eV along c.", "Up to 13 eV, the mean ε₂, smoothed, has peaks of 2.8 at 7.7 eV and 3.5 at 10.5 eV."]}, "run_times": {"this_property": ["HSE06 single point with band energies (23 atoms, 36 k-points, bands at 5 k-points): 92 s on 16 vCPUs (AMD EPYC).", "r²SCAN single point with independent-particle optics, 2 runs (23 atoms, 72 k-points): 25 s (1 k-point for the optics, 62 empty bands) and 7.1 min (84 empty bands) on 4 vCPUs (AMD EPYC).", "Together these used 54 vCPU-minutes."]}}